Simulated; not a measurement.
{"material": "amorphous SiO₂/largely crystalline HfO₂ with an oxide layer of 50% P and 50% V, at 10.9×10¹⁴ cations/cm²", "family": "thinner and thicker dipole layers between amorphous silica and largely crystalline hafnia", "design": {"dopant": "P", "codopant": "V", "share": 50, "cations": 12}, "added_cations_1e14_per_cm2": {"P": 5.44, "V": 5.44}, "method": "Learned potentials made this structure. NEP89 quenched the two films, and PET-MAD relaxed them, and then, with every mass set to 25 u, melted the middle of the stack at 5000 K, held it at 3200 K for 4.5 ps, cooled it to 1400 K in 9 ps and then to 100 K, and relaxed it. r²SCAN at 500 eV (PAW, Γ point, dipole correction) then relaxed it for up to 12 steps, towards 0.12 eV/Å. Atoms tagged 0 stayed where the potentials put them, and those tagged 2 moved as one body. The undoped stacks' and crystalline oxides' values were calculated beforehand in the DFT code, with the same PAW files. A threshold shift is the vacuum step of a blank, which is the same stack with a layer of HfO₂, less this stack's. In trials with P alone, at eight cations a cell, no chain of bonds joined the silica to the hafnia in 3 of 16 cells. The shift of such a cell is that of two separate faces with the oxide between them, and not of a bonded gate stack. The blank's layer has as many cations as this one. What HSE06 adds to the blank is taken from a blank with eight. No cell was tested for whether bonds still join the silica to the hafnia.", "check_against_measurements": "At this dose the method failed its check. With La, Al and Y, mean shifts from the blank were 0.37 V off, where predicting no shift gives 0.29, though the three came out in the measured order. From the stack with no layer, which wasn't the check's zero, they were 0.20 V off. The measured values were interpolated or scaled from other doses, and the other elements and quantities are unchecked at this one. No measured shift was compared for P. No measured shift was compared for V.", "limits": "There is no silicon channel, gate metal or fixed charge, and the layer was put at the interface by hand. The potentials have no explicit long-range electrostatics. PET-MAD's energies favour large dipoles more than r²SCAN's do, so it probably exaggerates differences between layers. The slab's free faces can set its gap. The melt's height is fixed by an assumed volume for each oxide, which the added thickness mostly repeats.", "note": "This is one small glass. Its step scatters from glass to glass by 0.6 to 1.2 V, depending on the layer, so only the mean of many is a prediction. A state's shares are as the DFT code divides it among the atoms, and another division would give other shares.", "zero_of_the_shifts": "The blank only adds HfO₂ to HfO₂, which should shift nothing, yet its vacuum step lies 0.41 ± 0.05 V from that of the stack with no layer, for an unknown cause. So the zero of these shifts is unsure by about that much, and those from the blank were mostly more negative than the measured ones.", "r2SCAN": {"vacuum_step_hafnia_less_silica_eV": 1.005, "slab_gap_eV": 0.661, "highest_filled_state_shares": {"Si": 0.0, "O": 0.93, "Hf": 0.06, "V": 0.0, "P": 0.0}, "lowest_empty_state_shares": {"Si": 0.01, "O": 0.24, "Hf": 0.0, "V": 0.74, "P": 0.0}, "threshold_shift_V": -2.934, "largest_force_left_eV_per_angstrom": 0.318, "dopants": {"P": {"effective_coordination_number": 3.87, "oxygen_bond_angstrom": 1.535, "share_of_its_oxygens_on_Si": 0.22, "share_of_its_oxygens_on_Hf": 0.48}, "V": {"effective_coordination_number": 3.56, "oxygen_bond_angstrom": 1.7, "share_of_its_oxygens_on_Si": 0.14, "share_of_its_oxygens_on_Hf": 0.55}}, "Si_O_Si_bridges": 44, "oxygens_on_one_Si": 8, "O_O_bonds": 0}, "structure_from_the_learned_potentials": {"cell_angstrom": [10.5, 10.5, 32.0], "elements": "Si Si O O Si O O Si O Si Si Si O O O O Si Si O O O O Si O O O O O Si O Si O O O O O Si O Si O Si O O O O O O O O O Si O Si Si Si Si O Si O O O O O Si Si O O O O O O Si O Hf O Hf O O O O O O O O O Hf O Hf Hf O O O O O O Hf Hf O Hf Hf O O O O O O Hf Hf O Hf Hf Hf O O Hf O Hf O O Hf O Hf O O Hf Hf O Hf O O O O O O Hf O O O O Hf O Hf O O V O O O P P O O O O O P P V O V P O V O O O O O O O O P V O O V O O O O O O O O O O", "tags": "011000010001101000101101010110100101011010111000000101110001111011010101222121111121211212211212111121122221112122212222222212112221112211221111111111111111111111111111111111111111111111", "positions_angstrom": [[4.136, 7.156, 6.321], [7.182, 9.974, 11.923], [8.089, 10.382, 13.192], [8.192, 3.64, 8.639], [0.783, 10.255, 5.973], [3.46, 0.611, 9.005], [5.888, 6.121, 8.54], [2.319, 6.288, 11.013], [10.328, 5.417, 7.918], [1.398, 2.364, 6.467], [1.23, 7.497, 5.892], [5.663, 7.322, 11.997], [6.862, 6.251, 12.094], [1.045, 3.868, 6.043], [2.818, 2.669, 10.388], [9.166, 0.664, 8.838], [3.33, 0.616, 7.398], [4.938, 7.411, 8.936], [2.18, 5.904, 12.639], [4.761, 0.127, 6.858], [0.183, 0.248, 13.853], [4.475, 6.912, 13.094], [5.347, 4.935, 7.518], [1.15, 9.389, 15.803], [4.253, 4.158, 8.427], [6.148, 8.808, 12.382], [7.31, 9.97, 7.074], [1.127, 6.185, 9.955], [9.506, 8.425, 10.864], [4.71, 5.647, 6.202], [8.693, 3.682, 10.155], [0.608, 2.029, 7.848], [0.932, 1.259, 5.338], [1.011, 0.778, 10.01], [3.703, 7.352, 7.88], [3.45, 5.214, 10.587], [5.804, 9.42, 7.142], [5.309, 3.161, 10.528], [8.463, 5.91, 12.069], [8.168, 1.87, 6.692], [10.415, 1.611, 9.223], [9.794, 10.191, 6.569], [5.172, 5.513, 17.58], [6.328, 0.742, 11.365], [2.796, 0.017, 11.489], [0.265, 6.257, 5.449], [1.03, 7.616, 7.522], [5.348, 8.243, 6.074], [2.071, 10.156, 6.991], [5.714, 8.797, 8.646], [7.937, 3.423, 7.066], [10.09, 2.88, 10.157], [8.584, 0.428, 7.316], [2.564, 1.064, 10.256], [3.936, 3.786, 9.966], [1.896, 9.191, 11.801], [6.418, 3.913, 6.889], [10.377, 4.962, 6.356], [2.784, 7.264, 5.464], [4.956, 7.357, 10.551], [0.355, 9.191, 11.331], [7.752, 2.915, 11.215], [8.889, 0.253, 15.641], [0.256, 6.779, 8.687], [6.288, 2.358, 11.517], [8.812, 5.201, 10.649], [2.973, 2.084, 6.768], [9.675, 7.764, 9.383], [0.846, 8.879, 5.122], [9.262, 7.316, 12.021], [8.918, 4.305, 6.111], [9.103, 0.716, 14.118], [3.494, 0.333, 26.814], [10.114, 7.33, 25.351], [5.98, 2.081, 25.05], [8.475, 5.486, 22.7], [5.978, 5.58, 25.058], [3.312, 7.288, 22.875], [4.471, 1.987, 21.349], [0.772, 3.32, 13.857], [4.607, 3.84, 23.197], [0.265, 5.359, 15.328], [0.729, 9.079, 25.058], [9.88, 3.828, 23.203], [0.727, 5.581, 25.064], [10.24, 5.499, 19.29], [8.759, 5.363, 17.657], [2.201, 2.081, 26.442], [8.646, 2.033, 22.715], [8.743, 3.829, 26.819], [8.704, 2.086, 24.855], [7.303, 7.444, 19.51], [1.78, 2.131, 21.177], [3.456, 2.088, 24.858], [5.805, 8.758, 21.592], [10.114, 3.83, 25.348], [5.787, 0.229, 21.605], [8.299, 9.101, 18.065], [5.889, 1.604, 18.507], [3.128, 1.951, 22.821], [5.979, 9.08, 25.055], [4.687, 0.403, 23.261], [2.256, 3.921, 16.45], [3.455, 9.078, 24.862], [3.492, 3.83, 26.817], [8.701, 5.58, 24.862], [2.2, 5.579, 26.447], [2.437, 9.134, 22.719], [0.157, 10.014, 18.485], [5.763, 6.989, 20.751], [2.2, 9.079, 26.446], [9.275, 9.185, 22.566], [8.743, 0.333, 26.809], [8.741, 7.33, 26.821], [7.449, 9.079, 26.443], [9.432, 7.259, 23.222], [10.117, 0.331, 25.342], [6.302, 3.829, 26.868], [3.452, 5.58, 24.861], [7.451, 2.081, 26.439], [3.491, 7.33, 26.815], [4.867, 0.331, 25.344], [6.304, 0.332, 26.868], [1.052, 3.829, 26.874], [3.242, 5.329, 22.738], [7.449, 5.579, 26.445], [6.383, 0.149, 16.909], [5.66, 3.614, 21.276], [1.054, 0.331, 26.869], [1.051, 7.332, 26.878], [6.301, 7.331, 26.871], [4.274, 7.907, 19.498], [7.558, 0.326, 22.49], [9.921, 0.439, 23.285], [4.863, 3.83, 25.343], [8.703, 9.076, 24.86], [4.394, 5.348, 21.128], [0.659, 8.814, 22.085], [0.729, 2.082, 25.055], [4.864, 7.328, 25.345], [7.305, 3.572, 22.467], [3.045, 2.119, 16.128], [9.792, 2.448, 21.147], [1.238, 6.056, 17.717], [0.724, 3.345, 21.577], [8.7, 9.207, 20.591], [2.528, 0.682, 14.672], [2.889, 9.64, 18.393], [8.551, 8.286, 19.384], [5.78, 4.523, 18.462], [4.045, 4.469, 13.404], [6.378, 4.662, 14.502], [2.978, 6.22, 14.985], [6.814, 3.494, 17.731], [1.956, 3.78, 22.975], [1.457, 10.131, 14.497], [5.355, 3.706, 14.121], [9.827, 3.778, 14.313], [4.662, 2.843, 15.144], [1.651, 5.477, 16.214], [3.423, 5.885, 13.59], [1.924, 9.064, 13.453], [8.728, 3.723, 17.548], [5.756, 2.672, 13.014], [5.082, 10.338, 19.462], [3.205, 9.727, 20.902], [6.713, 6.245, 22.32], [2.047, 0.431, 23.321], [8.205, 9.386, 10.809], [9.407, 3.289, 16.028], [9.144, 5.483, 20.871], [3.868, 9.351, 19.571], [1.392, 10.16, 17.54], [4.877, 3.397, 19.092], [9.016, 4.984, 13.261], [8.005, 0.077, 17.154], [1.154, 4.701, 20.57], [9.822, 7.488, 19.143], [6.523, 4.99, 19.752], [2.589, 7.89, 11.145], [8.156, 1.429, 18.094], [9.905, 3.48, 18.697], [4.167, 1.497, 17.476], [8.918, 2.266, 13.792], [6.652, 1.833, 20.357], [1.415, 1.277, 17.116]]}, "structure_after_r2SCAN": {"cell_angstrom": [10.5, 10.5, 32.0], "elements": "Si Si O O Si O O Si O Si Si Si O O O O Si Si O O O O Si O O O O O Si O Si O O O O O Si O Si O Si O O O O O O O O O Si O Si Si Si Si O Si O O O O O Si Si O O O O O O Si O Hf O Hf O O O O O O O O O Hf O Hf Hf O O O O O O Hf Hf O Hf Hf O O O O O O Hf Hf O Hf Hf Hf O O Hf O Hf O O Hf O Hf O O Hf Hf O Hf O O O O O O Hf O O O O Hf O Hf O O V O O O P P O O O O O P P V O V P O V O O O O O O O O P V O O V O O O O O O O O O O", "tags": "011000010001101000101101010110100101011010111000000101110001111011010101222121111121211212211212111121122221112122212222222212112221112211221111111111111111111111111111111111111111111111", "positions_angstrom": [[4.136, 7.156, 6.321], [7.142, 9.994, 11.952], [7.981, 10.388, 13.254], [8.192, 3.64, 8.639], [0.783, 10.255, 5.973], [3.46, 0.611, 9.005], [5.888, 6.121, 8.54], [2.307, 6.313, 11.01], [10.328, 5.417, 7.918], [1.398, 2.364, 6.467], [1.23, 7.497, 5.892], [5.63, 7.317, 12.016], [6.818, 6.227, 12.154], [1.045, 3.868, 6.043], [2.81, 2.67, 10.368], [9.166, 0.664, 8.838], [3.33, 0.616, 7.398], [4.938, 7.411, 8.936], [2.14, 5.945, 12.622], [4.761, 0.127, 6.858], [-0.006, 0.154, 13.905], [4.409, 6.994, 13.101], [5.347, 4.935, 7.518], [1.056, 9.341, 15.795], [4.253, 4.158, 8.427], [6.115, 8.807, 12.347], [7.31, 9.97, 7.074], [1.116, 6.195, 9.95], [9.463, 8.433, 10.854], [4.71, 5.647, 6.202], [8.671, 3.683, 10.168], [0.608, 2.029, 7.848], [0.932, 1.259, 5.338], [1.01, 0.784, 9.993], [3.703, 7.352, 7.88], [3.418, 5.225, 10.568], [5.804, 9.42, 7.142], [5.291, 3.188, 10.561], [8.433, 5.902, 12.094], [8.168, 1.87, 6.692], [10.408, 1.622, 9.228], [9.794, 10.191, 6.569], [4.492, 5.654, 17.599], [6.275, 0.769, 11.416], [2.769, 0.019, 11.491], [0.265, 6.257, 5.449], [1.03, 7.616, 7.522], [5.348, 8.243, 6.074], [2.071, 10.156, 6.991], [5.714, 8.797, 8.646], [7.937, 3.423, 7.066], [10.081, 2.894, 10.156], [8.584, 0.428, 7.316], [2.56, 1.064, 10.261], [3.926, 3.799, 9.976], [1.854, 9.198, 11.792], [6.418, 3.913, 6.889], [10.377, 4.962, 6.356], [2.784, 7.264, 5.464], [4.947, 7.327, 10.548], [0.325, 9.191, 11.283], [7.732, 2.89, 11.199], [8.642, 0.368, 15.757], [0.256, 6.779, 8.687], [6.263, 2.386, 11.567], [8.749, 5.204, 10.652], [2.973, 2.084, 6.768], [9.651, 7.76, 9.367], [0.846, 8.879, 5.122], [9.209, 7.32, 12.004], [8.918, 4.305, 6.111], [8.961, 0.71, 14.231], [2.835, 0.406, 26.933], [9.455, 7.404, 25.47], [5.321, 2.155, 25.169], [7.976, 5.547, 22.807], [5.319, 5.654, 25.177], [3.396, 7.423, 23.14], [3.882, 2.173, 21.512], [0.723, 3.16, 14.401], [4.045, 3.994, 23.3], [0.174, 5.446, 15.335], [0.07, 9.152, 25.177], [9.31, 3.914, 23.303], [0.068, 5.655, 25.183], [9.708, 5.651, 19.324], [8.245, 5.796, 17.54], [1.542, 2.155, 26.561], [8.094, 2.134, 22.844], [8.084, 3.903, 26.938], [8.044, 2.16, 24.974], [6.928, 7.555, 19.808], [1.159, 2.162, 21.25], [2.797, 2.162, 24.977], [5.307, 8.968, 21.612], [9.455, 3.904, 25.466], [5.159, 0.44, 21.626], [7.728, 9.285, 18.324], [5.422, 1.747, 18.47], [2.454, 2.082, 22.922], [5.32, 9.153, 25.174], [3.954, 0.36, 23.292], [2.06, 4.092, 16.62], [2.796, 9.152, 24.981], [2.833, 3.904, 26.936], [8.042, 5.653, 24.981], [1.541, 5.653, 26.566], [2.423, 9.322, 22.888], [-0.361, 10.082, 18.208], [5.254, 7.157, 20.932], [1.541, 9.153, 26.565], [9.352, 9.106, 22.607], [8.084, 0.407, 26.928], [8.082, 7.404, 26.94], [6.79, 9.153, 26.562], [9.031, 7.282, 23.336], [9.458, 0.405, 25.461], [5.642, 3.903, 26.987], [2.792, 5.653, 24.98], [6.792, 2.155, 26.558], [2.832, 7.403, 26.934], [4.208, 0.405, 25.463], [5.645, 0.406, 26.987], [0.392, 3.903, 26.993], [2.788, 5.492, 22.875], [6.79, 5.653, 26.564], [6.034, 0.233, 16.818], [5.113, 3.766, 21.352], [0.395, 0.405, 26.988], [0.392, 7.406, 26.997], [5.642, 7.405, 26.99], [3.841, 8.043, 19.489], [6.691, 0.798, 22.687], [9.293, 0.47, 23.327], [4.204, 3.904, 25.462], [8.044, 9.15, 24.979], [3.843, 5.489, 21.2], [0.662, 8.614, 22.229], [0.07, 2.156, 25.174], [4.205, 7.402, 25.464], [6.786, 3.722, 22.466], [2.626, 2.257, 16.011], [9.181, 2.604, 21.174], [0.835, 6.163, 17.784], [0.141, 3.439, 21.53], [8.419, 9.325, 20.805], [2.351, 0.682, 14.605], [2.411, 9.775, 18.431], [8.125, 8.439, 19.578], [5.132, 4.692, 18.494], [4.042, 4.572, 13.344], [6.195, 4.612, 14.766], [2.887, 6.246, 14.988], [6.254, 3.751, 17.697], [1.392, 3.996, 22.887], [1.318, 10.096, 14.49], [5.205, 3.72, 14.176], [9.714, 3.756, 14.441], [4.332, 2.814, 14.999], [1.47, 5.639, 16.337], [3.364, 5.955, 13.611], [1.809, 9.048, 13.431], [8.043, 4.187, 17.419], [5.78, 2.782, 13.054], [4.649, 10.482, 19.364], [2.85, 9.919, 20.897], [6.222, 6.322, 22.395], [1.446, 0.478, 23.32], [8.184, 9.428, 10.83], [8.92, 3.602, 15.989], [8.757, 5.639, 20.979], [3.454, 9.492, 19.561], [1.002, 10.265, 17.463], [4.308, 3.502, 19.071], [9.03, 4.949, 13.236], [7.611, 0.182, 17.233], [0.601, 4.602, 20.318], [9.397, 7.673, 19.222], [5.906, 5.178, 19.745], [2.573, 7.917, 11.113], [7.617, 1.529, 18.174], [9.012, 3.76, 18.681], [3.732, 1.62, 17.346], [8.872, 2.265, 13.82], [6.017, 2.031, 20.335], [0.988, 1.348, 16.911]]}, "run_times": ["melt and quench of 2 cells with the learned potential PET-MAD, 64 runs (186 atoms): 2,482 to 6,458 s each on 4 vCPUs (AMD EPYC, Intel Xeon).", "r²SCAN relaxation, 127 runs (186 atoms): 178 to 1,046 s each on 16 vCPUs (AMD EPYC, Intel Xeon).", "HSE06 single point, 4 runs (186 atoms): 775 to 1,343 s each on 16 vCPUs (AMD EPYC, Intel Xeon)."]}